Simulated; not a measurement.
{"formula": "MgZnTe2", "space_group": "Pmn2_1", "property": "orbital make-up of the electronic states", "method": {"name": "r²SCAN+rVV10, with Löwdin's projections of the states", "program": "our DFT code", "known_error": "In our tests on 61 crystals, our DFT code and VASP agreed within 0.05 eV on a centre and 1 point on a share nine times in ten, but another choice of orbitals often changes a share by 10 to 60% of itself, and typically moves a centre by 0.1 eV, or by 0.3 for an early metal's d and 0.7 for a metal's p."}, "notes": ["Our DFT code projects the states on free atoms' orbitals, made orthogonal by Löwdin's method, and our own script averages over energy, so counts and shares are approximate.", "A shell's centre is the mean energy of the middle 80% of its filled states, over all its element's atoms, and its marks are the means around their 10% and 90% points. Its count includes its share of the bonds, so a formally empty shell has one too.", "In our tests against measurement (in arXiv:1505.05245 and arXiv:2007.11150), r²SCAN put the d states of Zn and Cd 1.6 to 3.2 eV too high.", "Energies are from the valence-band top, and states are counted down to −17 eV. A shell may have gaps between its marks, so its centre is a mean and needn't be a level. Weight in a distant band can pull a mark far out, and the centre too.", "The shares of the highest filled and the lowest empty state are means over any states that are degenerate with them. Those within 0.3 eV can differ, since a flatter band nearby can outweigh that state.", "These states are calculated without spin–orbit coupling, which would split Te 5p.", "The remaining notes are on the crystal's structure and ground state.", "The gap in r²SCAN+rVV10 is typically 20 to 30% too narrow, by our tests.", "With spin–orbit coupling a gap in r²SCAN+rVV10 is usually too narrow, so it needn't be nearer the real one than the gap without."], "caution": "Some of these results are doubtful; see the notes after them.", "structure": {"cell": {"a": 4.408, "b": 8.892, "c": 6.26}, "sites": [["Mg", "2a", 0, 0.1315, 0], ["Zn", "2a", 0, 0.6169, 0.0024], ["Te", "2a", 0, 0.3843, 0.2641], ["Te", "2a", 0, 0.8656, 0.2341]], "relaxed_in": "r²SCAN+rVV10", "starting_structure": "a calculated one from the Alexandria database"}, "values": {"filled_shells": {"Zn 3d": {"electrons_per_atom": 10.0, "centre_eV": -6.54, "lower_mark_eV": -6.7, "upper_mark_eV": -6.4}, "Te 5s": {"electrons_per_atom": 1.9, "centre_eV": -10.56, "lower_mark_eV": -11.0, "upper_mark_eV": -8.6}, "Te 5p": {"electrons_per_atom": 5.2, "centre_eV": -1.91, "lower_mark_eV": -4.0, "upper_mark_eV": -0.6}}, "shares_within_0.3_eV_of_the_valence_band_top_percent": {"Te 5p": 94, "Zn 3d": 3, "the rest": 3}, "shares_within_0.3_eV_of_the_conduction_band_bottom_percent": {"Te 5s": 26, "Te 5p": 10, "the rest": 64}, "shares_of_the_highest_filled_state_percent": {"Te 5p": 95, "Zn 3d": 3, "the rest": 3}, "shares_of_the_lowest_empty_state_percent": {"Te 5s": 30, "Te 5p": 3, "the rest": 67}}, "ground_state": {"method": "r²SCAN+rVV10", "program": "our DFT code", "energy_above_hull_meV_per_atom": 15, "magnetic_order": "none"}, "notes_on_the_results": {"notes": ["The rest of the states lies in shells that aren't named, such as most elements' outer s, or in no orbital, as between the atoms. At the conduction-band bottom it is so large that the named shells are a poor description. Most metals' empty p shells aren't projected on, so their neighbours' counts and shares take in part of that weight."]}, "run_times": {"this_property": ["Our DFT code, r²SCAN+rVV10 single point with density of states (8 atoms, 72 k-points, 819-point k-mesh for the density of states): 26 s on 16 vCPUs (AMD EPYC)."]}}